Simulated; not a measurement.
{"formula": "Li3LuBr6", "space_group": "C2", "property": "Bader charges", "method": {"name": "r²SCAN+rVV10, with Bader's analysis of the density", "program": "our DFT code", "known_error": "In our tests on over 100 crystals, our DFT code's and VASP's mean charges of an element differed by 0.01 e in the median, and by about 0.3 e at most, in perchlorates, where our DFT code's match a calculation with all the electrons."}, "notes": ["A Bader charge is not an oxidation state: in a salt it's usually smaller, and in an alloy it also counts how the atoms share the space.", "Our own script averages the atoms' charges, and gives any maximum of the density on a bond between two like atoms of a non-metal or metalloid to those atoms.", "The remaining notes are on the crystal's structure and ground state.", "The gap of a halide in r²SCAN+rVV10 is typically 25 to 35% too narrow, by our tests."], "values": {"mean_charges_e": {"Li": 0.91, "Lu": 2.04, "Br": -0.8}, "mean_basin_volumes_Å3": {"Li": 3.9, "Lu": 13.8, "Br": 37.4}}, "structure": {"cell": {"a": 6.766, "b": 11.685, "c": 6.739, "beta": 109.75}, "sites": [["Li", "2a", 0, 0, 0], ["Li", "2a", 0, 0.3388, 0], ["Li", "2b", 0, 0.5057, 0.5], ["Lu", "2a", 0, 0.6694, 0], ["Br", "4c", 0.241, 0.502, 0.2509], ["Br", "4c", 0.2505, 0.8371, 0.2396], ["Br", "4c", 0.2484, 0.164, 0.2426]], "relaxed_in": "r²SCAN+rVV10", "starting_structure": "a calculated one, made by putting other elements into a structure from the Materials Project or the Crystallography Open Database and relaxing it with the learned potential PET-OMat"}, "ground_state": {"method": "r²SCAN+rVV10", "program": "our DFT code", "energy_above_hull_meV_per_atom": 1, "magnetic_order": "none"}, "run_times": {"this_property": ["Our DFT code, r²SCAN+rVV10 single point with Bader charges (10 atoms, 180 k-points): 7 s on 16 vCPUs (AMD EPYC)."]}}